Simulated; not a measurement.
{"formula": "YFeNiSi2", "space_group": "I-4m2", "property": "altermagnetism and spin splitting", "method": {"name": "r²SCAN", "program": "dft", "known_error": "Its classing of a given order agreed with a second analysis for all 137 antiferromagnets in our tests, so it is as sure as the calculated order and structure."}, "notes": ["The remaining notes are on the crystal's structure and ground state.", "r²SCAN puts the magnetic metals Cr, Fe and Co too low in energy beside many of their compounds, so one that has been made can seem unstable, most of all where that element is among its competing phases.", "r²SCAN can give a metal moments that are too large, or that the real one lacks, and can choose the wrong order."], "structure": {"cell": {"a": 3.969, "c": 9.572}, "sites": [["Y", "2a", 0, 0, 0], ["Fe", "2c", 0, 0.5, 0.25], ["Ni", "2d", 0, 0.5, 0.75], ["Si", "4e", 0, 0, 0.3705]], "relaxed_in": "r²SCAN", "starting_structure": "a calculated one from the Alexandria database"}, "values": {"is_altermagnet": false, "largest_spin_moment_within_a_sphere_μB": 1.89}, "ground_state": {"method": "r²SCAN", "program": "dft", "energy_above_hull_meV_per_atom": 10, "magnetic_order": "antiferromagnetic"}, "notes_on_the_results": {"notes": ["In the calculated order, spins are opposed in all of the Fe–Fe pairs at 3.97 Å and in half at 5.55 Å. The real crystal's pattern can be another.", "It isn't an altermagnet, since a translation takes one spin's atoms to the other's, which makes the two spins' bands the same at every k-point. None of the orders that were searched is one."]}}